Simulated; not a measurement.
{"formula": "C9H16N2O3", "space_group": "P-1", "property": "orbital make-up of the electronic states", "method": {"name": "r²SCAN+rVV10, with Löwdin's projections of the states", "program": "our DFT code", "known_error": "In our tests on 61 crystals, our DFT code and VASP agreed within 0.05 eV on a centre and 1 point on a share nine times in ten, but another choice of orbitals often changes a share by 10 to 60% of itself, and typically moves a centre by 0.1 eV, or by 0.3 for an early metal's d and 0.7 for a metal's p."}, "notes": ["Our DFT code projects the states on free atoms' orbitals, made orthogonal by Löwdin's method, and our own script averages over energy, so counts and shares are approximate.", "A shell's centre is the mean energy of the middle 80% of its filled states, over all its element's atoms, and its marks are the means around their 10% and 90% points. Its count includes its share of the bonds, so a formally empty shell has one too.", "Energies are from the valence-band top, and states are counted down to −12 eV. A shell may have gaps between its marks, so its centre is a mean and needn't be a level. Weight in a distant band can pull a mark far out, and the centre too.", "The shares of the highest filled and the lowest empty state are means over any states that are degenerate with them. Those within 0.3 eV can differ, since a flatter band nearby can outweigh that state.", "The rest of the states lies in shells that aren't named, such as most elements' outer s, or in no orbital, as between the atoms.", "The remaining notes are on the crystal's structure and ground state.", "In a crystal of molecules, the gap in r²SCAN+rVV10 was typically 35 to 45% narrower than by G₀W₀ in our tests."], "caution": "Some of these results are doubtful; see the notes after them.", "structure": {"cell": {"a": 6.824, "b": 8.034, "c": 9.302, "alpha": 74.74, "beta": 78.86, "gamma": 80.87}, "sites": [["C", "2i", 0.0761, 0.0514, 0.2755], ["C", "2i", 0.0798, 0.1703, 0.7276], ["C", "2i", 0.0995, 0.7089, 0.8974], ["C", "2i", 0.1328, 0.3502, 0.6825], ["C", "2i", 0.1583, 0.025, 0.8227], ["C", "2i", 0.1877, 0.764, 0.4392], ["C", "2i", 0.3176, 0.001, 0.916], ["C", "2i", 0.3486, 0.8523, 0.4715], ["C", "2i", 0.3529, 0.4054, 0.1991], ["H", "2i", 0.0339, 0.3543, 0.0924], ["H", "2i", 0.0003, 0.4441, 0.6973], ["H", "2i", 0.1307, 0.7035, 1.0091], ["H", "2i", 0.0832, 0.7149, 0.5411], ["H", "2i", 0.1727, 0.1329, 0.2995], ["H", "2i", 0.1992, 0.3813, 0.563], ["H", "2i", 0.2302, 0.6456, 0.8362], ["H", "2i", 0.2423, 0.3642, 0.7485], ["H", "2i", 0.255, 0.6549, 0.3898], ["H", "2i", 0.2671, 0.935, 0.0331], ["H", "2i", 0.2864, 0.9632, 0.52], ["H", "2i", 0.3588, 0.1266, 0.9158], ["H", "2i", 0.4362, 0.7594, 0.5503], ["H", "2i", 0.4513, 0.9202, 0.8763], ["H", "2i", 0.4529, 0.8988, 0.3688], ["H", "2i", 0.4899, 0.413, 0.9264], ["O", "2i", 0.2678, 0.3398, 0.3286], ["O", "2i", 0.3633, 0.3466, 0.0833], ["O", "2i", 0.4388, 0.5519, 0.1815], ["N", "2i", 0.0591, 0.8896, 0.8179], ["N", "2i", 0.0658, 0.8815, 0.3316]], "relaxed_in": "r²SCAN+rVV10", "starting_structure": "a measured one from the Crystallography Open Database"}, "values": {"filled_shells": {"C 2p": {"electrons_per_atom": 2.8, "centre_eV": -5.3, "lower_mark_eV": -8.6, "upper_mark_eV": -2.4}, "H 1s": {"electrons_per_atom": 0.6, "centre_eV": -5.46, "lower_mark_eV": -9.6, "upper_mark_eV": -3.2}, "O 2p": {"electrons_per_atom": 4.8, "centre_eV": -3.09, "lower_mark_eV": -7.6, "upper_mark_eV": -0.6}, "N 2p": {"electrons_per_atom": 3.0, "centre_eV": -6.13, "lower_mark_eV": -10.2, "upper_mark_eV": -1.9}}, "shares_within_0.3_eV_of_the_valence_band_top_percent": {"O 2p": 91, "C 2p": 6, "H 1s": 1, "the rest": 1}, "shares_within_0.3_eV_of_the_conduction_band_bottom_percent": {"C 2p": 52, "N 2p": 34, "H 1s": 7, "the rest": 7}, "shares_of_the_highest_filled_state_percent": {"O 2p": 83, "C 2p": 14, "H 1s": 1, "N 2p": 1, "the rest": 1}, "shares_of_the_lowest_empty_state_percent": {"C 2p": 51, "N 2p": 33, "H 1s": 8, "the rest": 7}}, "ground_state": {"method": "r²SCAN+rVV10", "program": "our DFT code", "energy_above_hull_meV_per_atom": 112, "magnetic_order": "none"}, "notes_on_the_results": {"notes": ["What a shell has below the lowest energy that is counted, as in the 2s bands of N, O and F, is left out, so its count can be short. That limit may run through a band here, so the marks and centres of N 2p may depend on it.", "The remaining notes are on the crystal's structure and ground state.", "Its volume ends 7% smaller than in the measured structure from which it began. The calculation leaves out thermal and zero-point expansion."]}, "run_times": {"this_property": ["Our DFT code, r²SCAN+rVV10 single point with density of states (60 atoms, 48 k-points, 504-point k-mesh for the density of states): 3.0 min on 16 vCPUs (Intel Xeon)."]}}